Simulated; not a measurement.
{"formula": "Mn2Fe3Ti(PO4)6", "space_group": "P1", "property": "Bader charges", "method": {"name": "r²SCAN+U (U = 1.7 eV on Mn, 2.5 eV on Fe and 1.4 eV on Ti), with Bader's analysis of the density", "program": "our DFT code", "known_error": "In our tests on over 100 crystals, our DFT code's and VASP's mean charges of an element differed by 0.01 e in the median, and by about 0.3 e at most, in perchlorates, where our DFT code's match a calculation with all the electrons."}, "notes": ["Sites are numbered by element in the order of the structure's list, and are given only where an element's atoms differ by 0.05 e or more.", "A Bader charge is not an oxidation state: in a salt it's usually smaller, and in an alloy it also counts how the atoms share the space.", "Our own script averages the atoms' charges, and gives any maximum of the density on a bond between two like atoms of a non-metal or metalloid to those atoms.", "The remaining notes are on the crystal's structure and ground state.", "In our tests on oxides, the gap in r²SCAN with a U missed measured ones by 0.5 eV on average, and was about as often too wide as too narrow.", "r²SCAN+U can choose the wrong magnetic order, or give one to a crystal that really has none.", "With a U, an order of the d orbitals can distort a crystal far more than it really does."], "caution": "The crystal's structure or ground state is in some doubt; see the notes after the results.", "values": {"mean_charges_e": {"Mn": 1.78, "Fe": 2.06, "Ti": 2.49, "P": 3.9, "O": -1.48}, "charges_of_unlike_sites_e": {"Mn1": 1.91, "Mn2": 1.64, "O1": -1.45, "O2": -1.51, "O3": -1.5, "O4": -1.48, "O5": -1.53, "O6": -1.45, "O7": -1.5, "O8": -1.48, "O9": -1.49, "O10": -1.52, "O11": -1.44, "O12": -1.5, "O13": -1.5, "O14": -1.52, "O15": -1.49, "O16": -1.43, "O17": -1.44, "O18": -1.51, "O19": -1.49, "O20": -1.45, "O21": -1.51, "O22": -1.45, "O23": -1.48, "O24": -1.48}, "mean_basin_volumes_Å3": {"Mn": 10.4, "Fe": 7.6, "Ti": 6.7, "P": 2.8, "O": 15.2}}, "structure": {"cell": {"a": 8.408, "b": 8.43, "c": 8.569, "alpha": 119.21, "beta": 90.99, "gamma": 118.93}, "sites": [["Mn", "1a", 0, 0, 0], ["Mn", "1a", 0.4991, 0.0021, 0.5034], ["Fe", "1a", 0.1436, 0.7007, 0.8471], ["Fe", "1a", 0.3602, 0.2922, 0.6478], ["Fe", "1a", 0.8591, 0.2967, 0.1509], ["Ti", "1a", 0.6423, 0.7075, 0.3532], ["P", "1a", 0.0422, 0.7965, 0.2465], ["P", "1a", 0.2522, 0.5049, 0.4582], ["P", "1a", 0.4506, 0.2064, 0.9605], ["P", "1a", 0.5524, 0.7898, 0.0391], ["P", "1a", 0.7526, 0.4922, 0.5414], ["P", "1a", 0.961, 0.1978, 0.7491], ["O", "1a", 0.0417, 0.8289, 0.0812], ["O", "1a", 0.0914, 0.3218, 0.2644], ["O", "1a", 0.1151, 0.1699, 0.6813], ["O", "1a", 0.1925, 0.6315, 0.613], ["O", "1a", 0.2394, 0.9711, 0.4012], ["O", "1a", 0.25, 0.0386, 0.9537], ["O", "1a", 0.3246, 0.3983, 0.509], ["O", "1a", 0.3929, 0.8141, 0.9958], ["O", "1a", 0.4123, 0.6785, 0.4319], ["O", "1a", 0.4353, 0.1662, 0.7647], ["O", "1a", 0.4979, 0.4339, 0.1166], ["O", "1a", 0.5153, 0.5707, 0.8899], ["O", "1a", 0.5728, 0.8335, 0.2388], ["O", "1a", 0.5932, 0.3185, 0.563], ["O", "1a", 0.6057, 0.1799, 0.0098], ["O", "1a", 0.6811, 0.5992, 0.4831], ["O", "1a", 0.7534, 0.9665, 0.0525], ["O", "1a", 0.76, 0.0178, 0.5938], ["O", "1a", 0.8197, 0.3762, 0.3894], ["O", "1a", 0.8816, 0.8155, 0.3162], ["O", "1a", 0.9128, 0.6824, 0.7341], ["O", "1a", 0.9539, 0.1678, 0.9169], ["O", "1a", 0.9976, 0.4186, 0.8119], ["O", "1a", 0.999, 0.5715, 0.1743]], "relaxed_in": "r²SCAN+U (U = 1.7 eV on Mn, 2.5 eV on Fe and 1.4 eV on Ti)", "starting_structure": "a calculated one from the Materials Project"}, "ground_state": {"method": "r²SCAN+U", "program": "our DFT code", "energy_above_hull_meV_per_atom": 27, "magnetic_order": "ferrimagnetic", "kind_of_order_is_decided_in_this_method": false}, "notes_on_the_results": {"notes": ["The remaining notes are on the crystal's structure and ground state.", "The crystal's relaxation began in space group R3 with 36 atoms in the primitive cell, and didn't keep that symmetry.", "The magnetic order is undecided, since the lowest states are too close to rank with confidence."]}, "run_times": {"this_property": ["Our DFT code, r²SCAN+U single point with Bader charges (72 atoms, 108 k-points, spin-polarised): 15 min on 32 vCPUs (AMD EPYC)."]}}